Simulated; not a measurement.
{"material": "Pb on BAs(001)", "family": "semiconductors under one contact", "design": {"semiconductor": "BAs", "face": "(001)", "contact": "Pb"}, "name": "Pb on BAs(001)", "semiconductor": "BAs", "semiconductor_face": "(001)", "contact": "Pb", "contact_structure": "fcc", "contact_space_group": "Fm-3m", "spin": "none, so any magnetic order is left out", "terminating_element": null, "segregated_element": null, "method": "Periodic cells of alternating semiconductor and contact, each with two interfaces and its own orientation of the contact, which takes the strain. The learned potential PET-MAD chose each cell's endings and arrangement. Our DFT code then relaxed all but the semiconductor's middle in r²SCAN (PAW, 480 eV). A barrier joins r²SCAN's Fermi level to the bulk's HSE06 band edges through the electrostatic potential in that middle, with spin–orbit coupling in the valence edge. It and the interface energy are means of the cell's two interfaces. The interface energy is against the bulk semiconductor and the strained contact, whose strain energy is the learned potential's, at the chemical potentials given, which are in the middle of any range that is left free, and against the pure element for any added atoms. That with no reservoir has each cell at the potentials that favour it least, of those that the two crystals allow. A relaxation has settled once its forces are under 0.12 eV/Å and the next step promises under 0.03 eV, or once they are under 0.35 eV/Å and two steps have gained under 0.03 eV.", "check_against_measurements": {"summary": "The calculated electron barriers were compared with 84 published values, for cleanly laid metals and a few silicides on 16 semiconductors, and their difference between two semiconductors under one contact was 0.42 eV off (root mean square), or 0.38 eV without two partly finished cases. Diamond, SiC, GaN and ZnO were then set aside, as their barriers had been 0.6 to 1.2 eV off in separate checks of changing the contact, and on the other eleven it was 0.30 eV off, against 0.58 eV for predicting none, with barriers that were 0.16 eV too low on average, and nearly 0.4 eV on ZnS, ZnTe and CdTe. The difference between two contacts on one III–V crystal was worse than predicting none, and so was that between two nitrides or other such compounds on Si or Ge. On Ge, counting a later comparison, six of the seven contacts that were calculated under 0.35 eV measure 0.49 to 0.60. The ordered alloys, InAs, GaSb, AlSb, AlP, BP, BAs, BeTe, CdSe, the polar faces of CdS, compound contacts on any of these but Si and Ge, hole barriers, interface energies and the effect of changing the face are unchecked.", "properties": {"electron barrier": {"bar": "missed, with an error in a change of 0.42 eV, against a bar of 0.40 and 1.50 for predicting no change, once two partly finished cases are counted", "least_change_taken_as_resolved": "0.45 eV"}}, "failed": {"a barrier's change between two contacts on one III–V crystal": "an error in a change of 0.22 eV, against a bar of 0.40 and 0.17 for predicting no change", "a barrier's change between two nitrides or other such compounds on Si or Ge": "an error in a change of 0.36 eV, against a bar of 0.40 and 0.26 for predicting no change"}}, "notes": ["arsenic's chemical potential is against its layers as r²SCAN relaxed them, which lie much further apart than in grey arsenic", "every interface is clean and at 0 K; the search lets the outer 3 to 4 Å of each crystal mix, which for a reactive metal can take up most or all of the contact, as that may be only 11 Å thick", "the search is short and can miss the lowest arrangement, and the barriers have no image lowering or band bending", "the k-mesh is shifted to leave out the zone's centre, so states at a band's very edge aren't sampled; a negative barrier means that the Fermi level lies in the band, and its size is rough", "VASP supplied the band edges' small steps from the k-mesh to the true extrema, and the spin–orbit shift"], "caution": "Some of these results are doubtful; see the notes after them.", "electron_barrier_eV": 1.42, "hole_barrier_eV": 0.34, "hse06_band_gap_eV": 1.76, "interface_energy_J_per_m2": 0.55, "interface_energy_with_no_reservoir_J_per_m2": 0.63, "values_are": "means over the cells", "cells_without_a_result": 0, "barrier_standard_error_eV": 0.08, "barrier_standard_error_is": "from the 0.14 eV by which such a contact's cells usually scatter", "chemical_potentials_against_the_elements_eV": {"B": -0.1, "As": -0.1, "Pb": 0.0}, "cells": [{"contact_face": "(100)", "contact_strains_percent": [-4.2, -4.2], "area_angstrom2": 45.8, "formula": "As44B40Pb24", "electron_barrier_eV": 1.28, "hole_barrier_eV": 0.48, "interface_energy_J_per_m2": 0.47, "k_mesh": [4, 4, 1], "largest_force_eV_per_angstrom": 0.065, "relaxation_settled": true, "thickest_mixed_layer_angstrom": 0.0, "contact_atoms": 24, "contact_atoms_over_3.6_angstrom_from_the_semiconductors": 16, "structure_from_the_learned_potential": {"lattice_angstrom": [[6.769, 0.0, 0.0], [0.0, 6.769, 0.0], [1.795, 1.654, 43.323]], "species": ["Pb", "Pb", "Pb", "Pb", "Pb", "Pb", "Pb", "Pb", "As", "As", "As", "As", "B", "B", "B", "B", "As", "As", "As", "As", "B", "B", "B", "B", "As", "As", "As", "As", "B", "B", "B", "B", "As", "As", "As", "As", "B", "B", "B", "B", "As", "As", "As", "As", "B", "B", "B", "B", "As", "As", "As", "As", "B", "B", "B", "B", "As", "As", "As", "As", "B", "B", "B", "B", "As", "As", "As", "As", "B", "B", "B", "B", "As", "As", "As", "As", "B", "B", "B", "B", "As", "As", "As", "As", "B", "B", "B", "B", "As", "As", "As", "As", "Pb", "Pb", "Pb", "Pb", "Pb", "Pb", "Pb", "Pb", "Pb", "Pb", "Pb", "Pb", "Pb", "Pb", "Pb", "Pb"], "cartesian_positions_angstrom": [[6.699, 5.08, -17.101], [3.313, 5.08, -17.101], [3.31, 1.697, -17.011], [6.696, 1.697, -17.01], [1.646, 6.726, -14.254], [1.655, 3.434, -14.254], [5.03, 6.726, -14.258], [5.04, 3.434, -14.257], [1.694, 2.958, -11.341], [1.697, 0.434, -11.344], [5.081, 0.434, -11.345], [5.079, 2.958, -11.342], [3.386, 3.291, -10.17], [6.77, 3.291, -10.171], [6.772, 0.099, -10.172], [3.388, 0.099, -10.172], [6.771, 5.081, -9.085], [3.387, 5.081, -9.085], [3.385, 1.695, -8.865], [6.77, 1.695, -8.865], [5.078, 5.079, -7.848], [1.694, 5.079, -7.848], [5.077, 1.694, -7.704], [1.693, 1.694, -7.704], [5.078, 6.744, -6.58], [5.078, 3.414, -6.58], [1.693, 6.744, -6.58], [1.693, 3.414, -6.58], [3.385, 3.405, -5.383], [3.385, 6.75, -5.383], [0.0, 3.405, -5.383], [0.0, 6.75, -5.383], [3.385, 5.078, -4.177], [3.385, 1.694, -4.199], [0.001, 5.078, -4.177], [0.001, 1.693, -4.199], [5.077, 1.692, -2.992], [5.077, 5.077, -2.992], [1.692, 1.692, -2.992], [1.692, 5.077, -2.992], [5.077, 3.384, -1.795], [5.077, 6.769, -1.795], [1.692, 3.384, -1.795], [1.692, 6.769, -1.795], [0.0, 6.769, -0.598], [0.0, 3.384, -0.598], [3.384, 6.769, -0.598], [3.384, 3.384, -0.598], [0.0, 1.692, 0.598], [0.0, 5.077, 0.598], [3.384, 1.692, 0.598], [3.384, 5.077, 0.598], [1.692, 5.077, 1.795], [1.692, 1.692, 1.795], [5.077, 5.077, 1.795], [5.077, 1.692, 1.795], [1.692, 6.769, 2.992], [1.692, 3.384, 2.992], [5.077, 6.769, 2.992], [5.077, 3.384, 2.992], [3.384, 3.383, 4.179], [3.384, 6.768, 4.179], [-0.001, 3.383, 4.196], [-0.001, 6.768, 4.196], [3.384, 5.076, 5.368], [3.384, 1.691, 5.368], [0.0, 5.076, 5.399], [0.0, 1.691, 5.398], [5.054, 5.074, 6.579], [1.713, 1.69, 6.58], [1.713, 5.074, 6.58], [5.055, 1.69, 6.579], [5.048, 3.383, 7.776], [1.72, 3.382, 7.777], [1.721, 6.767, 7.776], [5.047, 6.767, 7.776], [6.768, 3.381, 8.901], [6.768, 6.766, 8.9], [3.383, 3.381, 9.047], [3.383, 6.765, 9.047], [6.765, 5.074, 10.062], [6.766, 1.689, 10.062], [3.382, 1.69, 10.283], [3.382, 5.074, 10.283], [5.17, 1.689, 11.369], [5.169, 5.073, 11.369], [1.593, 1.688, 11.369], [1.591, 5.072, 11.37], [5.501, 3.381, 12.542], [5.501, 6.765, 12.541], [1.259, 3.38, 12.542], [1.259, 6.765, 12.542], [5.041, 3.355, 15.454], [5.041, 6.74, 15.452], [1.744, 3.366, 15.452], [1.744, -0.018, 15.448], [6.786, 1.648, 18.208], [6.786, 5.034, 18.207], [3.401, 5.039, 18.303], [3.401, 1.652, 18.303], [1.705, 3.351, 20.884], [1.704, -0.033, 20.902], [5.102, 3.351, 20.885], [5.102, -0.033, 20.903], [6.798, 1.666, 23.641], [6.796, 5.037, 23.642], [3.414, 1.666, 23.621], [3.412, 5.038, 23.622]]}, "structure_relaxed_in_r2scan": {"lattice_angstrom": [[6.769, 0.0, 0.0], [0.0, 6.769, 0.0], [1.771, 1.654, 43.181]], "species": ["Pb", "Pb", "Pb", "Pb", "Pb", "Pb", "Pb", "Pb", "As", "As", "As", "As", "B", "B", "B", "B", "As", "As", "As", "As", "B", "B", "B", "B", "As", "As", "As", "As", "B", "B", "B", "B", "As", "As", "As", "As", "B", "B", "B", "B", "As", "As", "As", "As", "B", "B", "B", "B", "As", "As", "As", "As", "B", "B", "B", "B", "As", "As", "As", "As", "B", "B", "B", "B", "As", "As", "As", "As", "B", "B", "B", "B", "As", "As", "As", "As", "B", "B", "B", "B", "As", "As", "As", "As", "B", "B", "B", "B", "As", "As", "As", "As", "Pb", "Pb", "Pb", "Pb", "Pb", "Pb", "Pb", "Pb", "Pb", "Pb", "Pb", "Pb", "Pb", "Pb", "Pb", "Pb"], "cartesian_positions_angstrom": [[6.711, 5.081, -17.163], [3.322, 5.081, -17.163], [3.326, 1.696, -16.951], [6.699, 1.696, -16.952], [1.654, 6.694, -14.259], [1.658, 3.463, -14.26], [5.04, 6.691, -14.26], [5.042, 3.469, -14.26], [1.691, 2.961, -11.367], [1.692, 0.427, -11.367], [5.075, 0.428, -11.367], [5.076, 2.961, -11.366], [3.384, 3.292, -10.194], [6.768, 3.292, -10.194], [6.768, 0.096, -10.194], [3.384, 0.095, -10.194], [6.768, 5.079, -9.094], [3.384, 5.078, -9.094], [3.383, 1.694, -8.887], [6.768, 1.694, -8.888], [5.076, 5.078, -7.859], [1.692, 5.078, -7.859], [5.076, 1.693, -7.72], [1.691, 1.693, -7.72], [5.076, 6.743, -6.592], [5.076, 3.412, -6.592], [1.691, 6.743, -6.592], [1.692, 3.412, -6.592], [3.384, 3.405, -5.391], [3.384, 6.749, -5.392], [-0.0, 3.405, -5.391], [-0.001, 6.749, -5.391], [3.384, 5.077, -4.181], [3.384, 1.692, -4.203], [-0.0, 5.077, -4.181], [-0.0, 1.693, -4.203], [5.077, 1.692, -2.992], [5.077, 5.077, -2.992], [1.692, 1.692, -2.992], [1.692, 5.077, -2.992], [5.077, 3.384, -1.795], [5.077, 6.769, -1.795], [1.692, 3.384, -1.795], [1.692, 6.769, -1.795], [0.0, 6.769, -0.598], [0.0, 3.384, -0.598], [3.384, 6.769, -0.598], [3.384, 3.384, -0.598], [0.0, 1.692, 0.598], [0.0, 5.077, 0.598], [3.384, 1.692, 0.598], [3.384, 5.077, 0.598], [1.692, 5.077, 1.795], [1.692, 1.692, 1.795], [5.077, 5.077, 1.795], [5.077, 1.692, 1.795], [1.692, 6.769, 2.992], [1.692, 3.384, 2.992], [5.077, 6.769, 2.992], [5.077, 3.384, 2.992], [3.385, 3.384, 4.183], [3.385, 6.768, 4.183], [0.0, 3.384, 4.2], [0.0, 6.768, 4.2], [3.385, 5.076, 5.377], [3.385, 1.691, 5.376], [0.001, 5.076, 5.408], [0.0, 1.691, 5.408], [5.056, 5.075, 6.592], [1.715, 1.691, 6.592], [1.715, 5.075, 6.592], [5.055, 1.691, 6.592], [5.049, 3.383, 7.794], [1.721, 3.383, 7.794], [1.721, 6.767, 7.794], [5.049, 6.767, 7.794], [6.77, 3.382, 8.921], [6.77, 6.766, 8.921], [3.385, 3.382, 9.062], [3.385, 6.767, 9.062], [6.77, 5.074, 10.09], [6.77, 1.689, 10.089], [3.385, 1.69, 10.297], [3.386, 5.075, 10.296], [5.171, 1.69, 11.396], [5.172, 5.074, 11.397], [1.599, 1.69, 11.397], [1.6, 5.074, 11.397], [5.503, 3.381, 12.57], [5.502, 6.766, 12.57], [1.268, 3.382, 12.57], [1.268, 6.766, 12.57], [5.009, 3.362, 15.468], [5.007, 6.746, 15.465], [1.781, 3.364, 15.465], [1.772, -0.02, 15.464], [6.785, 1.661, 18.171], [6.786, 5.034, 18.17], [3.401, 5.046, 18.376], [3.401, 1.656, 18.377], [1.686, 3.356, 20.801], [1.696, -0.029, 20.813], [5.111, 3.356, 20.802], [5.102, -0.029, 20.813], [6.797, 1.678, 23.592], [6.796, 5.022, 23.593], [3.412, 1.669, 23.582], [3.412, 5.031, 23.582]]}}, {"contact_face": "(110)", "contact_strains_percent": [1.6, -4.2], "area_angstrom2": 68.7, "formula": "As66B60Pb33", "electron_barrier_eV": 1.47, "hole_barrier_eV": 0.29, "interface_energy_J_per_m2": 0.52, "rough_electron_barriers_at_the_semiconductors_upper_and_lower_faces_from_the_field_in_its_middle_eV": [1.4, 1.54], "k_mesh": [4, 4, 1], "largest_force_eV_per_angstrom": 0.069, "relaxation_settled": true, "thickest_mixed_layer_angstrom": 0.0, "contact_atoms": 33, "contact_atoms_over_3.6_angstrom_from_the_semiconductors": 24, "structure_from_the_learned_potential": {"lattice_angstrom": [[6.769, 0.0, 0.0], [0.0, 10.154, 0.0], [-0.961, -4.296, 42.015]], "species": ["Pb", "Pb", "Pb", "Pb", "Pb", "Pb", "Pb", "Pb", "As", "As", "As", "As", "As", "As", "B", "B", "B", "B", "B", "B", "As", "As", "As", "As", "As", "As", "B", "B", "B", "B", "B", "B", "As", "As", "As", "As", "As", "As", "B", "B", "B", "B", "B", "B", "As", "As", "As", "As", "As", "As", "B", "B", "B", "B", "B", "B", "As", "As", "As", "As", "As", "As", "B", "B", "B", "B", "B", "B", "As", "As", "As", "As", "As", "As", "B", "B", "B", "B", "B", "B", "As", "As", "As", "As", "As", "As", "B", "B", "B", "B", "B", "B", "As", "As", "As", "As", "As", "As", "B", "B", "B", "B", "B", "B", "As", "As", "As", "As", "As", "As", "B", "B", "B", "B", "B", "B", "As", "As", "As", "As", "As", "As", "B", "B", "B", "B", "B", "B", "As", "As", "As", "As", "As", "As", "Pb", "Pb", "Pb", "Pb", "Pb", "Pb", "Pb", "Pb", "Pb", "Pb", "Pb", "Pb", "Pb", "Pb", "Pb", "Pb", "Pb", "Pb", "Pb", "Pb", "Pb", "Pb", "Pb", "Pb", "Pb"], "cartesian_positions_angstrom": [[6.621, 10.148, -15.909], [3.233, 10.151, -15.916], [6.517, 5.07, -15.579], [3.123, 5.074, -15.589], [5.052, 2.106, -13.556], [1.669, 2.1, -13.552], [5.048, 8.05, -13.548], [1.664, 8.044, -13.557], [5.078, 0.005, -11.53], [1.694, 10.152, -11.53], [5.08, 6.339, -11.274], [5.084, 3.817, -11.275], [1.695, 6.34, -11.274], [1.699, 3.818, -11.275], [6.77, 0.004, -10.314], [3.386, 0.004, -10.314], [3.386, 6.668, -10.108], [6.771, 6.667, -10.108], [6.774, 3.49, -10.107], [3.39, 3.49, -10.108], [6.77, 8.466, -9.059], [3.385, 8.466, -9.059], [6.772, 1.694, -9.058], [3.386, 1.694, -9.058], [6.77, 5.079, -8.813], [3.385, 5.079, -8.813], [1.693, 8.464, -7.835], [5.077, 8.464, -7.835], [5.078, 1.693, -7.835], [1.694, 1.694, -7.834], [5.077, 5.079, -7.665], [1.693, 5.079, -7.664], [5.077, 0.002, -6.624], [1.693, 0.002, -6.623], [1.692, 6.806, -6.559], [5.077, 3.353, -6.56], [1.693, 3.353, -6.559], [5.077, 6.805, -6.56], [3.384, 0.002, -5.41], [3.385, 3.362, -5.37], [3.384, 6.794, -5.369], [-0.0, 0.001, -5.41], [-0.0, 3.362, -5.37], [-0.0, 6.794, -5.369], [3.385, 1.681, -4.186], [3.385, 5.078, -4.193], [3.385, 8.476, -4.186], [0.001, 1.681, -4.186], [0.001, 5.078, -4.193], [0.001, 8.476, -4.185], [5.077, 8.461, -2.992], [5.077, 1.692, -2.992], [5.077, 5.077, -2.992], [1.692, 8.461, -2.992], [1.692, 1.692, -2.992], [1.692, 5.077, -2.992], [5.077, 0.0, -1.795], [5.077, 3.384, -1.795], [5.077, 6.769, -1.795], [1.692, 0.0, -1.795], [1.692, 3.384, -1.795], [1.692, 6.769, -1.795], [0.0, 6.769, -0.598], [0.0, 0.0, -0.598], [0.0, 3.384, -0.598], [3.384, 6.769, -0.598], [3.384, 0.0, -0.598], [3.384, 3.384, -0.598], [0.0, 8.461, 0.598], [0.0, 1.692, 0.598], [0.0, 5.077, 0.598], [3.384, 8.461, 0.598], [3.384, 1.692, 0.598], [3.384, 5.077, 0.598], [1.692, 5.077, 1.795], [1.692, 8.461, 1.795], [1.692, 1.692, 1.795], [5.077, 5.077, 1.795], [5.077, 8.461, 1.795], [5.077, 1.692, 1.795], [1.692, 6.769, 2.992], [1.692, 0.0, 2.992], [1.692, 3.384, 2.992], [5.077, 6.769, 2.992], [5.077, 0.0, 2.992], [5.077, 3.384, 2.992], [3.384, 3.383, 4.18], [3.384, 6.767, 4.178], [3.384, -0.002, 4.178], [-0.001, 3.383, 4.197], [-0.0, 6.768, 4.195], [-0.001, -0.002, 4.195], [3.383, 5.077, 5.368], [3.384, 8.46, 5.366], [3.384, 1.69, 5.368], [-0.001, 5.077, 5.399], [-0.0, 8.46, 5.398], [0.0, 1.689, 5.399], [5.054, 8.459, 6.577], [1.713, 8.458, 6.578], [5.054, 5.076, 6.58], [5.054, 1.689, 6.579], [1.713, 1.687, 6.581], [1.712, 5.076, 6.581], [5.047, 3.382, 7.773], [1.72, 3.382, 7.774], [5.047, 10.148, 7.776], [5.046, 6.771, 7.777], [1.719, 6.771, 7.778], [1.72, 10.146, 7.778], [6.767, 3.381, 8.896], [6.766, 10.144, 8.903], [6.766, 6.772, 8.903], [3.383, 3.382, 9.043], [3.384, 10.144, 9.046], [3.383, 6.773, 9.047], [6.764, 5.075, 10.052], [6.764, 1.688, 10.052], [6.765, 8.459, 10.08], [3.383, 1.686, 10.272], [3.383, 5.078, 10.272], [3.384, 8.459, 10.296], [1.588, 5.073, 11.353], [1.588, 1.687, 11.354], [5.174, 1.685, 11.358], [5.174, 5.078, 11.359], [1.596, 8.457, 11.387], [5.169, 8.459, 11.395], [1.284, 3.381, 12.528], [5.464, 3.381, 12.533], [1.264, 6.755, 12.549], [1.263, 0.006, 12.55], [5.502, 0.006, 12.563], [5.504, 6.758, 12.561], [3.354, 3.36, 14.568], [1.825, 6.202, 15.414], [1.831, 0.5, 15.421], [5.151, 6.124, 15.452], [5.155, 0.588, 15.473], [0.45, 3.304, 17.239], [3.585, 8.418, 17.307], [0.182, 8.423, 17.406], [3.86, 3.318, 17.766], [2.066, 5.838, 19.164], [2.066, 0.832, 19.203], [5.49, 5.868, 19.196], [5.491, 0.795, 19.243], [0.412, 3.348, 20.963], [0.44, 8.39, 21.046], [3.794, 3.346, 21.161], [3.813, 8.384, 21.04], [5.539, 0.781, 22.81], [5.523, 5.883, 22.743], [2.146, 0.781, 22.81], [2.126, 5.875, 22.742], [3.85, 8.509, 24.634], [3.849, 3.194, 24.701], [0.464, 8.51, 24.65], [0.462, 3.205, 24.632]]}, "structure_relaxed_in_r2scan": {"lattice_angstrom": [[6.769, 0.0, 0.0], [0.0, 10.154, 0.0], [-0.817, -4.24, 42.166]], "species": ["Pb", "Pb", "Pb", "Pb", "Pb", "Pb", "Pb", "Pb", "As", "As", "As", "As", "As", "As", "B", "B", "B", "B", "B", "B", "As", "As", "As", "As", "As", "As", "B", "B", "B", "B", "B", "B", "As", "As", "As", "As", "As", "As", "B", "B", "B", "B", "B", "B", "As", "As", "As", "As", "As", "As", "B", "B", "B", "B", "B", "B", "As", "As", "As", "As", "As", "As", "B", "B", "B", "B", "B", "B", "As", "As", "As", "As", "As", "As", "B", "B", "B", "B", "B", "B", "As", "As", "As", "As", "As", "As", "B", "B", "B", "B", "B", "B", "As", "As", "As", "As", "As", "As", "B", "B", "B", "B", "B", "B", "As", "As", "As", "As", "As", "As", "B", "B", "B", "B", "B", "B", "As", "As", "As", "As", "As", "As", "B", "B", "B", "B", "B", "B", "As", "As", "As", "As", "As", "As", "Pb", "Pb", "Pb", "Pb", "Pb", "Pb", "Pb", "Pb", "Pb", "Pb", "Pb", "Pb", "Pb", "Pb", "Pb", "Pb", "Pb", "Pb", "Pb", "Pb", "Pb", "Pb", "Pb", "Pb", "Pb"], "cartesian_positions_angstrom": [[6.889, 10.182, -15.925], [3.462, 10.186, -15.936], [6.414, 5.071, -15.378], [2.991, 5.07, -15.363], [5.12, 2.049, -13.539], [1.73, 2.038, -13.544], [5.176, 8.103, -13.56], [1.783, 8.113, -13.554], [5.085, -0.009, -11.522], [1.701, 10.148, -11.518], [5.063, 6.357, -11.3], [5.066, 3.797, -11.29], [1.68, 6.357, -11.301], [1.683, 3.796, -11.291], [6.772, -0.002, -10.314], [3.39, -0.003, -10.314], [3.374, 6.662, -10.132], [6.758, 6.663, -10.133], [6.761, 3.488, -10.128], [3.376, 3.489, -10.127], [6.767, 8.451, -9.063], [3.383, 8.45, -9.063], [6.768, 1.7, -9.064], [3.384, 1.7, -9.063], [6.761, 5.078, -8.832], [3.377, 5.077, -8.831], [1.69, 8.457, -7.838], [5.075, 8.457, -7.838], [5.076, 1.695, -7.839], [1.691, 1.695, -7.839], [5.07, 5.076, -7.677], [1.686, 5.076, -7.677], [5.075, -0.0, -6.633], [1.69, -0.0, -6.632], [1.69, 6.799, -6.566], [5.075, 3.354, -6.566], [1.69, 3.354, -6.566], [5.074, 6.799, -6.566], [3.383, -0.0, -5.416], [3.383, 3.362, -5.374], [3.383, 6.791, -5.374], [-0.002, -0.0, -5.416], [-0.002, 3.362, -5.374], [-0.002, 6.791, -5.374], [3.384, 1.68, -4.189], [3.384, 5.077, -4.194], [3.384, 8.474, -4.189], [-0.0, 1.68, -4.189], [-0.0, 5.077, -4.194], [-0.0, 8.473, -4.189], [5.077, 8.461, -2.992], [5.077, 1.692, -2.992], [5.077, 5.077, -2.992], [1.692, 8.461, -2.992], [1.692, 1.692, -2.992], [1.692, 5.077, -2.992], [5.077, 0.0, -1.795], [5.077, 3.384, -1.795], [5.077, 6.769, -1.795], [1.692, 0.0, -1.795], [1.692, 3.384, -1.795], [1.692, 6.769, -1.795], [0.0, 6.769, -0.598], [0.0, 0.0, -0.598], [0.0, 3.384, -0.598], [3.384, 6.769, -0.598], [3.384, 0.0, -0.598], [3.384, 3.384, -0.598], [0.0, 8.461, 0.598], [0.0, 1.692, 0.598], [0.0, 5.077, 0.598], [3.384, 8.461, 0.598], [3.384, 1.692, 0.598], [3.384, 5.077, 0.598], [1.692, 5.077, 1.795], [1.692, 8.461, 1.795], [1.692, 1.692, 1.795], [5.077, 5.077, 1.795], [5.077, 8.461, 1.795], [5.077, 1.692, 1.795], [1.692, 6.769, 2.992], [1.692, 0.0, 2.992], [1.692, 3.384, 2.992], [5.077, 6.769, 2.992], [5.077, 0.0, 2.992], [5.077, 3.384, 2.992], [3.384, 3.385, 4.181], [3.384, 6.77, 4.18], [3.384, -0.001, 4.18], [0.0, 3.384, 4.198], [0.0, 6.769, 4.196], [0.0, -0.001, 4.196], [3.384, 5.079, 5.369], [3.384, 8.461, 5.37], [3.384, 1.69, 5.369], [-0.0, 5.078, 5.399], [0.0, 8.461, 5.399], [-0.0, 1.69, 5.399], [5.056, 8.46, 6.58], [1.713, 8.46, 6.581], [5.055, 5.08, 6.58], [5.055, 1.689, 6.58], [1.713, 1.689, 6.581], [1.713, 5.08, 6.581], [5.048, 3.384, 7.769], [1.72, 3.384, 7.77], [5.05, 10.149, 7.779], [5.05, 6.772, 7.78], [1.719, 6.772, 7.78], [1.719, 10.149, 7.78], [6.768, 3.384, 8.892], [6.768, 10.148, 8.91], [6.769, 6.771, 8.911], [3.384, 3.384, 9.031], [3.385, 10.148, 9.043], [3.384, 6.772, 9.044], [6.768, 5.071, 10.059], [6.766, 1.696, 10.055], [6.768, 8.46, 10.09], [3.384, 1.692, 10.256], [3.384, 5.075, 10.258], [3.384, 8.461, 10.285], [1.598, 5.067, 11.355], [1.597, 1.7, 11.35], [5.169, 1.702, 11.354], [5.17, 5.067, 11.357], [1.604, 8.46, 11.396], [5.165, 8.461, 11.398], [1.306, 3.38, 12.532], [5.453, 3.382, 12.542], [1.272, 6.751, 12.546], [1.267, 0.019, 12.542], [5.496, 0.018, 12.546], [5.498, 6.752, 12.549], [3.343, 3.359, 14.712], [1.703, 6.151, 15.39], [1.776, 0.528, 15.394], [5.119, 6.125, 15.391], [5.102, 0.582, 15.413], [0.557, 3.117, 17.414], [3.413, 8.378, 17.088], [0.004, 8.439, 17.069], [3.981, 3.225, 17.868], [2.085, 5.822, 19.28], [2.208, 0.944, 19.402], [5.54, 5.876, 19.314], [5.653, 0.891, 19.42], [0.295, 3.5, 21.167], [0.468, 8.211, 21.196], [3.677, 3.478, 21.292], [3.828, 8.191, 21.058], [5.54, 0.801, 22.798], [5.5, 6.026, 22.946], [2.198, 0.799, 22.812], [2.15, 6.003, 22.932], [3.81, 8.76, 24.884], [3.833, 2.925, 24.866], [0.414, 8.726, 24.822], [0.449, 2.93, 24.782]]}}, {"contact_face": "(100)", "contact_strains_percent": [-4.2, -4.2], "area_angstrom2": 57.3, "formula": "As52B45Pb26", "electron_barrier_eV": 1.52, "hole_barrier_eV": 0.24, "interface_energy_J_per_m2": 0.64, "k_mesh": [4, 4, 1], "largest_force_eV_per_angstrom": 0.08, "relaxation_settled": true, "thickest_mixed_layer_angstrom": 0.0, "contact_atoms": 26, "contact_atoms_over_3.6_angstrom_from_the_semiconductors": 20, "structure_from_the_learned_potential": {"lattice_angstrom": [[3.384, 6.769, 0.0], [-6.769, 3.384, 0.0], [-1.459, 1.825, 39.986]], "species": ["Pb", "Pb", "Pb", "Pb", "Pb", "Pb", "Pb", "Pb", "As", "As", "As", "As", "As", "As", "B", "B", "B", "B", "B", "As", "As", "As", "As", "As", "B", "B", "B", "B", "B", "As", "As", "As", "As", "As", "B", "B", "B", "B", "B", "As", "As", "As", "As", "As", "B", "B", "B", "B", "B", "As", "As", "As", "As", "As", "B", "B", "B", "B", "B", "As", "As", "As", "As", "As", "B", "B", "B", "B", "B", "As", "As", "As", "As", "As", "B", "B", "B", "B", "B", "As", "As", "As", "As", "As", "B", "B", "B", "B", "B", "As", "As", "As", "As", "As", "B", "B", "B", "B", "B", "As", "As", "As", "As", "As", "As", "Pb", "Pb", "Pb", "Pb", "Pb", "Pb", "Pb", "Pb", "Pb", "Pb", "Pb", "Pb", "Pb", "Pb", "Pb", "Pb", "Pb", "Pb"], "cartesian_positions_angstrom": [[-2.432, 6.896, -16.698], [-4.409, 9.729, -16.743], [-5.108, 4.917, -16.55], [-0.344, 4.207, -16.652], [-3.121, 2.206, -16.496], [-1.877, 8.426, -13.571], [1.723, 5.448, -13.538], [-2.138, 4.716, -13.518], [-4.993, 5.121, -12.964], [-1.689, 6.611, -11.416], [1.709, 3.565, -11.38], [-5.076, 3.324, -11.346], [1.7, 7.187, -11.33], [-1.699, 2.978, -11.332], [-3.362, 6.776, -10.207], [-0.01, 6.8, -10.197], [0.006, 3.352, -10.184], [0.0, 0.066, -10.159], [-3.379, 3.328, -10.151], [0.002, 5.082, -9.016], [-3.376, 5.072, -8.999], [-3.385, 8.476, -8.996], [-0.046, 8.446, -8.93], [0.042, 1.709, -8.927], [-1.688, 5.085, -7.799], [1.69, 5.072, -7.798], [-1.694, 1.692, -7.774], [-1.719, 8.468, -7.753], [-5.046, 5.073, -7.756], [-1.692, 3.393, -6.588], [1.692, 6.764, -6.586], [-1.702, 6.768, -6.58], [-5.066, 6.774, -6.582], [-5.076, 3.387, -6.564], [-0.002, 6.769, -5.389], [-3.38, 3.386, -5.38], [-3.385, 6.769, -5.377], [-6.773, 3.385, -5.379], [0.002, 3.388, -5.389], [-3.382, 1.692, -4.189], [-3.385, 5.078, -4.184], [-3.383, 8.462, -4.185], [-0.002, 1.696, -4.19], [0.0, 5.079, -4.19], [1.692, 5.077, -2.992], [-1.692, 1.692, -2.992], [-1.692, 5.077, -2.992], [-1.692, 8.461, -2.992], [-5.077, 5.077, -2.992], [1.692, 6.769, -1.795], [-1.692, 3.384, -1.795], [-1.692, 6.769, -1.795], [-5.077, 3.384, -1.795], [1.692, 3.384, -1.795], [-3.384, 6.769, -0.598], [-6.769, 3.384, -0.598], [0.0, 3.384, -0.598], [0.0, 6.769, -0.598], [-3.384, 3.384, -0.598], [-3.384, 8.461, 0.598], [0.0, 1.692, 0.598], [0.0, 5.077, 0.598], [-3.384, 1.692, 0.598], [-3.384, 5.077, 0.598], [-1.692, 5.077, 1.795], [-1.692, 8.461, 1.795], [-5.077, 5.077, 1.795], [1.692, 5.077, 1.795], [-1.692, 1.692, 1.795], [-1.692, 6.769, 2.992], [-5.077, 3.384, 2.992], [-5.077, 6.769, 2.992], [1.692, 6.769, 2.992], [-1.692, 3.384, 2.992], [0.0, 3.38, 4.192], [-0.001, 6.763, 4.184], [-3.386, 3.387, 4.185], [-3.386, 6.77, 4.192], [-3.385, 10.152, 4.183], [0.006, 5.074, 5.39], [-3.385, 1.691, 5.369], [-3.392, 5.076, 5.391], [-3.388, 8.47, 5.385], [0.004, 1.681, 5.384], [-1.698, 1.662, 6.557], [-1.688, 8.488, 6.56], [-1.693, 5.072, 6.578], [1.697, 5.07, 6.602], [-5.084, 5.077, 6.604], [-1.708, 6.808, 7.731], [-1.676, 3.335, 7.734], [1.678, 6.765, 7.8], [-5.07, 3.389, 7.803], [1.688, 3.384, 7.82], [-3.327, 3.386, 8.956], [-0.066, 6.764, 8.965], [-3.352, 6.773, 8.99], [-0.007, 0.02, 9.011], [-0.033, 3.37, 9.002], [-2.978, 5.066, 10.135], [-0.42, 5.079, 10.133], [-3.325, 1.688, 10.15], [-3.568, 8.476, 10.186], [0.16, 1.691, 10.219], [-1.739, 8.549, 11.769], [-4.718, 4.631, 12.324], [1.318, 5.098, 12.338], [-1.66, 1.494, 12.373], [-4.166, 6.4, 15.461], [-4.872, 1.64, 15.342], [-2.168, 3.617, 15.301], [-0.095, 0.922, 15.5], [0.46, 5.716, 15.555], [-1.85, 6.07, 17.982], [-3.851, 8.762, 17.986], [-2.512, 1.348, 17.935], [-4.51, 4.018, 17.924], [0.198, 3.34, 17.977], [-4.865, 1.659, 20.818], [-0.088, 0.992, 20.851], [-2.147, 3.714, 20.809], [-4.194, 6.369, 20.858], [0.558, 5.716, 20.808]]}, "structure_relaxed_in_r2scan": {"lattice_angstrom": [[3.384, 6.769, 0.0], [-6.769, 3.384, 0.0], [-1.488, 1.831, 39.731]], "species": ["Pb", "Pb", "Pb", "Pb", "Pb", "Pb", "Pb", "Pb", "As", "As", "As", "As", "As", "As", "B", "B", "B", "B", "B", "As", "As", "As", "As", "As", "B", "B", "B", "B", "B", "As", "As", "As", "As", "As", "B", "B", "B", "B", "B", "As", "As", "As", "As", "As", "B", "B", "B", "B", "B", "As", "As", "As", "As", "As", "B", "B", "B", "B", "B", "As", "As", "As", "As", "As", "B", "B", "B", "B", "B", "As", "As", "As", "As", "As", "B", "B", "B", "B", "B", "As", "As", "As", "As", "As", "B", "B", "B", "B", "B", "As", "As", "As", "As", "As", "B", "B", "B", "B", "B", "As", "As", "As", "As", "As", "As", "Pb", "Pb", "Pb", "Pb", "Pb", "Pb", "Pb", "Pb", "Pb", "Pb", "Pb", "Pb", "Pb", "Pb", "Pb", "Pb", "Pb", "Pb"], "cartesian_positions_angstrom": [[-2.443, 6.885, -16.786], [-4.393, 9.781, -16.827], [-5.115, 4.903, -16.574], [-0.342, 4.153, -16.685], [-3.049, 2.205, -16.457], [-1.87, 8.471, -13.573], [1.747, 5.42, -13.54], [-2.143, 4.755, -13.466], [-4.982, 5.119, -12.932], [-1.695, 6.638, -11.412], [1.701, 3.569, -11.37], [-5.072, 3.333, -11.331], [1.701, 7.168, -11.325], [-1.71, 2.976, -11.325], [-3.37, 6.783, -10.204], [-0.006, 6.795, -10.198], [-0.002, 3.351, -10.188], [-0.004, 0.058, -10.157], [-3.378, 3.326, -10.146], [-0.003, 5.078, -9.014], [-3.378, 5.071, -8.998], [-3.389, 8.476, -8.989], [-0.048, 8.441, -8.926], [0.042, 1.706, -8.929], [-1.69, 5.084, -7.798], [1.687, 5.072, -7.794], [-1.695, 1.69, -7.774], [-1.722, 8.466, -7.749], [-5.046, 5.075, -7.755], [-1.695, 3.39, -6.588], [1.691, 6.764, -6.585], [-1.704, 6.764, -6.577], [-5.068, 6.774, -6.578], [-5.076, 3.386, -6.563], [-0.003, 6.768, -5.388], [-3.382, 3.385, -5.378], [-3.386, 6.768, -5.376], [-6.773, 3.386, -5.379], [0.0, 3.386, -5.39], [-3.383, 1.69, -4.188], [-3.386, 5.076, -4.184], [-3.383, 8.462, -4.184], [-0.002, 1.695, -4.188], [-0.0, 5.077, -4.19], [1.692, 5.077, -2.992], [-1.692, 1.692, -2.992], [-1.692, 5.077, -2.992], [-1.692, 8.461, -2.992], [-5.077, 5.077, -2.992], [1.692, 6.769, -1.795], [-1.692, 3.384, -1.795], [-1.692, 6.769, -1.795], [-5.077, 3.384, -1.795], [1.692, 3.384, -1.795], [-3.384, 6.769, -0.598], [-6.769, 3.384, -0.598], [0.0, 3.384, -0.598], [0.0, 6.769, -0.598], [-3.384, 3.384, -0.598], [-3.384, 8.461, 0.598], [0.0, 1.692, 0.598], [0.0, 5.077, 0.598], [-3.384, 1.692, 0.598], [-3.384, 5.077, 0.598], [-1.692, 5.077, 1.795], [-1.692, 8.461, 1.795], [-5.077, 5.077, 1.795], [1.692, 5.077, 1.795], [-1.692, 1.692, 1.795], [-1.692, 6.769, 2.992], [-5.077, 3.384, 2.992], [-5.077, 6.769, 2.992], [1.692, 6.769, 2.992], [-1.692, 3.384, 2.992], [0.001, 3.381, 4.191], [-0.001, 6.766, 4.185], [-3.385, 3.388, 4.185], [-3.386, 6.77, 4.193], [-3.384, 10.153, 4.182], [0.005, 5.075, 5.39], [-3.386, 1.693, 5.37], [-3.389, 5.076, 5.394], [-3.39, 8.471, 5.385], [0.005, 1.682, 5.384], [-1.696, 1.662, 6.556], [-1.691, 8.492, 6.562], [-1.69, 5.074, 6.581], [1.696, 5.071, 6.601], [-5.084, 5.079, 6.605], [-1.706, 6.812, 7.737], [-1.672, 3.336, 7.734], [1.676, 6.765, 7.797], [-5.071, 3.39, 7.807], [1.691, 3.382, 7.822], [-3.325, 3.391, 8.956], [-0.058, 6.768, 8.967], [-3.35, 6.768, 8.997], [-0.015, 0.014, 9.012], [-0.027, 3.377, 9.007], [-2.974, 5.06, 10.133], [-0.398, 5.086, 10.133], [-3.335, 1.698, 10.146], [-3.569, 8.47, 10.181], [0.131, 1.688, 10.221], [-1.737, 8.567, 11.747], [-4.756, 4.643, 12.271], [1.346, 5.12, 12.351], [-1.7, 1.502, 12.383], [-4.092, 6.349, 15.554], [-4.893, 1.633, 15.468], [-2.126, 3.657, 15.351], [-0.09, 0.916, 15.658], [0.442, 5.738, 15.716], [-1.868, 6.134, 18.02], [-3.882, 8.74, 17.987], [-2.494, 1.377, 17.886], [-4.518, 4.009, 17.946], [0.223, 3.361, 17.953], [-4.864, 1.65, 20.673], [-0.059, 0.947, 20.719], [-2.107, 3.714, 20.572], [-4.21, 6.352, 20.713], [0.532, 5.74, 20.644]]}}], "notes_on_the_results": {"notes": ["in cells 1, 2 and 3 the two interfaces together are rich in the semiconductor's anions, as the search could choose among a face's endings and add atoms; a real contact with fewer to draw on could have another barrier", "at hole barriers under 0.23 eV the Fermi level is inside r²SCAN's own valence band, whose holes may hold the barrier up", "the search could add or remove atoms at the chemical potentials given, as if from a reservoir, and the interface energy includes what that gained; had the two crystals been their only source, with pure elements left over, the same cells would give 0.63 J/m², or less if those elements reacted in turn"]}, "run_times": ["structure search with the learned potential PET-MAD, 3 runs (108 to 159 atoms): 301 to 827 s each on 16 vCPUs (AMD EPYC, Intel Xeon).", "r²SCAN relaxation in our DFT code, 3 runs (108 to 159 atoms): 148 to 662 s each on 16 vCPUs (AMD EPYC, Intel Xeon).", "r²SCAN single point in our DFT code (108 atoms): 276 s on 16 vCPUs (AMD EPYC).", "r²SCAN single point in our DFT code, 2 runs (123 to 159 atoms): 136 to 299 s each on 16 vCPUs (AMD EPYC)."]}